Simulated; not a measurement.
{"formula": "Cs6Au2HCl3", "space_group": "C2/m", "property": "effective masses", "method": {"name": "r²SCAN+rVV10 without spin–orbit coupling or phonons, as the bare bands' conductivity masses, averaged over each edge's carriers at 300 K", "program": "The DFT code and BoltzTraP2 26.3.1", "known_error": "We have no test on bands as narrow as its holes', whose masses depend strongly on the functional, and whose real carriers often hop as small polarons, while in our tests the electrons' masses of 12 semiconductors were 8% off HSE06's."}, "notes": ["A carrier's mass is the harmonic mean over directions.", "The distance to the next band is the least at one k-point, among the states within 0.1 eV of the edge.", "A density-of-states mass gives the effective density of states at 300 K, and can lie under the conductivity mass where a band isn't parabolic.", "Spin–orbit coupling on its heavy atoms can change the masses markedly.", "Values are capped at 50 mₑ. A heavier mass is only rough, and the interpolation's noise can make it far too light.", "Coordinates of k are in the reciprocal axes of the conventional cell.", "The remaining notes are on the crystal's structure and ground state.", "In our tests on compounds of Rh, Ir, Pd, Pt or Au with oxygen or a halogen, the gap in r²SCAN+rVV10 was typically 30 to 50% narrower than HSE06's, which may itself be too wide."], "structure": {"cell": {"a": 8.466, "b": 14.643, "c": 8.505, "beta": 109.44}, "sites": [["Cs", "4i", 0.2281, 0, 0.748], ["Cs", "8j", 0.24, 0.1573, 0.2497], ["Au", "4g", 0, 0.3351, 0], ["H", "2a", 0, 0, 0], ["Cl", "2d", 0, 0.5, 0.5], ["Cl", "4h", 0, 0.1736, 0.5]], "relaxed_in": "r²SCAN+rVV10", "starting_structure": "a calculated one from the Alexandria database"}, "values": {"electron_mass_mₑ": 0.51, "electron_masses_by_direction_mₑ": {"normal to the ab plane": 0.5, "along a": 0.52, "along b": 0.52}, "electron_density_of_states_mass_mₑ": 0.5, "effective_density_of_conduction_states_at_300_K_per_cm3": 8.8e+18, "conduction_bottom_at": "zone-boundary point k = (0, 0, 0.5)", "distance_to_the_next_conduction_band_eV": 0.43, "hole_mass_mₑ": 42, "hole_masses_by_direction_mₑ": {"at 19° from a": 25, "along b": 47, "at 19° from the normal to the ab plane": "over 50"}, "hole_density_of_states_mass_mₑ": 14, "effective_density_of_valence_states_at_300_K_per_cm3": 1.2e+21, "valence_top_at": "zone-boundary point k = (0, 0, 0.5)", "distance_to_the_next_valence_band_eV": 0.69}, "ground_state": {"method": "r²SCAN+rVV10", "program": "dft", "energy_above_hull_meV_per_atom": 70, "magnetic_order": "none"}, "notes_on_the_results": {"notes": ["Holes, whose edge lies at the zone-boundary point k = (0, 0, 0.5): 25.1 mₑ at 19° from a, 46.7 along b and 100 at 19° from the normal to the ab plane, with a harmonic mean of 42.2. Their density-of-states mass, with all bands and valleys, is 13.5 mₑ. At the edge's own wavevector, the next band lies 0.71 eV lower. Among the states within 0.1 eV of the edge, that vertical distance falls to about 0.69 eV."]}, "run_times": {"this_property": ["r²SCAN+rVV10 single point with band energies, 6 runs (12 atoms, 3×3×3 k-mesh): from 5 s (bands at 18 k-points) to 32 s (bands at 320 k-points) on 16 vCPUs, summing to 1.9 min.", "BoltzTraP2, band interpolation and Boltzmann transport (12 atoms, 3 bands, 492 irreducible k-points): 8 s on 4 vCPUs (Intel Xeon).", "Together these used 31 vCPU-minutes."]}}